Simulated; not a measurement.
{"formula": "NbNi4Ge2", "space_group": "P4_2/mnm", "property": "Bader charges", "method": {"name": "r²SCAN, with Bader's analysis of the density", "program": "our DFT code", "known_error": "In our tests on over 100 crystals, our DFT code's and VASP's mean charges of an element differed by 0.01 e in the median, and by about 0.3 e at most, in perchlorates, where our DFT code's match a calculation with all the electrons."}, "notes": ["A Bader charge is not an oxidation state: in a salt it's usually smaller, and in an alloy it also counts how the atoms share the space.", "Our own script averages the atoms' charges, and gives any maximum of the density on a bond between two like atoms of a non-metal or metalloid to those atoms.", "Electrons between the atoms, as in an electride, count as an atom's unless the density has a maximum there."], "values": {"mean_charges_e": {"Nb": 1.26, "Ni": -0.18, "Ge": -0.28}, "mean_basin_volumes_Å3": {"Nb": 14.8, "Ni": 11.3, "Ge": 14.3}}, "structure": {"cell": {"a": 6.864, "c": 3.763}, "sites": [["Nb", "2a", 0, 0, 0], ["Ni", "8i", 0.1487, 0.5967, 0], ["Ge", "4f", 0.2865, 0.2865, 0]], "relaxed_in": "r²SCAN", "starting_structure": "a calculated one from the Alexandria database"}, "ground_state": {"method": "r²SCAN", "program": "our DFT code", "energy_above_hull_meV_per_atom": 88, "magnetic_order": "none"}, "run_times": {"this_property": ["Our DFT code, r²SCAN single point with Bader charges (14 atoms, 450 k-points): 1.8 min on 4 vCPUs (Intel Xeon)."]}}